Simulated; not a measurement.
{"formula": "Ba4Au3Ga", "space_group": "Pmm2", "property": "plasma frequency and Fermi velocity", "method": {"name": "r²SCAN", "program": "The DFT code and BoltzTraP2 26.3.1", "known_error": "In our tests on 28 metals, its plasma frequencies missed the measured ones by 13% in the median and were mostly too high, most of all in the magnets Fe and FeSn, at 1.7 and 2.6 times the measured."}, "notes": ["BoltzTraP2 interpolated the bands from 360 irreducible k-points. The sums over the Fermi surface are at 300 K, without spin–orbit coupling. The plasma frequency is Drude's, unscreened. All electrons are taken to have one mean free path λ, which isn't calculated. Correlations that make electrons heavier are left out."], "structure": {"cell": {"a": 4.603, "b": 4.892, "c": 12.148}, "sites": [["Ba", "1a", 0, 0, 0], ["Ba", "1b", 0, 0.5, 0.2844], ["Ba", "1c", 0.5, 0, 0.5059], ["Ba", "1d", 0.5, 0.5, 0.7765], ["Au", "1a", 0, 0, 0.7148], ["Au", "1b", 0, 0.5, 0.5659], ["Au", "1c", 0.5, 0, 0.1977], ["Ga", "1d", 0.5, 0.5, 0.0839]], "relaxed_in": "r²SCAN", "starting_structure": "a calculated one from the Alexandria database"}, "values": {"plasma_frequency_eV": 2.86, "rms_fermi_velocity_1e5_m_per_s": 4.26, "resistivity_times_mean_free_path_1e-16_ohm_m2": 27.7, "lowest_plasma_frequency_eV": 1.55, "highest_plasma_frequency_eV": 3.38, "resistivity_times_mean_free_path_along_best_axis_1e-16_ohm_m2": 20.3, "resistivity_times_mean_free_path_along_worst_axis_1e-16_ohm_m2": 85.6}, "ground_state": {"method": "r²SCAN", "program": "dft", "energy_above_hull_meV_per_atom": 39, "magnetic_order": "none"}, "notes_on_the_results": {"notes": ["The plasma frequency is 3.38 eV along b, 3.27 along a and 1.55 along c, with a root mean square of 2.86. On their own k-mesh, these sums have 0.59 states per eV and atom at the Fermi level.", "The resistivity times λ is 20.3 × 10⁻¹⁶ Ω m² along b, 21.1 along a and 85.6 along c, with a harmonic mean of 27.7."]}, "run_times": {"this_property": ["r²SCAN single point with band energies (8 atoms, 168 k-points, bands at 64 k-points): 44 s on 4 vCPUs (AMD EPYC).", "r²SCAN single point with band energies, 4 runs (8 atoms, 168 k-points): from 16 s (bands at 150 k-points) to 29 s (bands at 320 k-points) on 16 vCPUs (AMD EPYC), summing to 92 s.", "BoltzTraP2, band interpolation and Boltzmann transport, 3 runs (8 atoms, 7 bands): from 4 s (64 irreducible k-points) to 5 s (360 irreducible k-points) on 4 vCPUs (AMD EPYC), summing to 14 s.", "Together these used 28 vCPU-minutes."]}}